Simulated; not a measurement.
{"formula": "Cu2Ga2SeS3", "space_group": "C2", "property": "point defect", "of": {"defect": "F on S's site", "site": ["S", "4c", 0.2498, 0.2355, 0.2522]}, "method": {"name": "r²SCAN supercell at one k-point, searched from several starting structures in PBEsol, corrected for its size, and set against HSE06's band edges", "program": "VASP 6.6.1, with our DFT code for the band edges and the permittivity, and pydefect 0.10.1 for the correction", "known_error": "Twenty donors' levels were 0.15 eV from measured ones on average, but the seven deeper than 0.1 eV were 0.4 off and the worst 1.4; formation energies were 0.5 eV off for Schottky and Frenkel pairs, nearly all in halides, and a like calculation of neutral oxygen vacancies was 0.8 eV off."}, "notes": ["F₂ is taken as no richer than at 1000 K and 1 bar, and all else is at 0 K.", "The remaining notes are on the crystal's structure and ground state.", "r²SCAN puts Cu's and Ag's filled d levels too high, so such a compound's gap is typically 0.6 to 1.1 eV too narrow, and can close."], "caution": "Some of these results are doubtful; see the notes after them.", "structure": {"cell": {"a": 11.926, "b": 5.38, "c": 5.397, "beta": 116.67}, "sites": [["Cu", "4c", 0.1324, 0, 0.8679], ["Ga", "4c", 0.1267, 0.4804, 0.3825], ["Se", "2a", 0, 0.7444, 0], ["S", "2b", 0, 0.2353, 0.5], ["S", "4c", 0.2498, 0.2355, 0.2522]], "relaxed_in": "r²SCAN", "starting_structure": "a calculated one from the Open Quantum Materials Database"}, "values": {"host_band_gap_eV": 1.93, "stable_charges": [1, -1], "transition_levels": [{"charges": "+1/-1", "above_valence_band_eV": 1.27, "below_conduction_band_eV": 0.66}], "formation_energy_with_fermi_level_at_valence_band_top_eV": {"+1": 0.61, "-1": 3.15, "-2": 5.68, "-3": 7.93}, "formation_energy_with_fermi_level_in_mid_gap_eV": 1.58, "growth_for_these_energies": {"favours_the_defect": "most", "chemical_potentials_from_elements_at_0_K_eV": {"F": -3.71, "S": -1.19}, "in_equilibrium_with": ["elemental Cu", "solid CuGaS₂ from the Materials Project", "solid CuGaSe₂ from the Materials Project", "solid GaF₃ from the Materials Project", "solid GaSe from the Materials Project"]}}, "ground_state": {"method": "r²SCAN", "program": "our DFT code", "energy_above_hull_meV_per_atom": 5, "magnetic_order": "none"}, "notes_on_the_results": {"notes": ["Charges from +1 to −3 were calculated, in a supercell of 48 atoms whose images lie 10.0 Å apart. There, at one mean-value k-point, away from Γ, VASP relaxed 19 defect structures with PBEsol, and then, with r²SCAN, the best at each charge that the defect held. A relaxation stops, often at its first step in the second functional, once it is predicted to gain under 4 meV more in the first or 8 meV in the second, and that gain is counted. One that runs out of steps may have up to 50 meV left. The size correction (after Kumagai and Oba) uses a static permittivity of 9.9 to 10.7 by axis. Of two sites it is on the one that is lowest at a charge of +1, by 0.01 eV in PBEsol. Its other charges were started only there, and on another site its levels may differ.", "Aligned by the mean electrostatic potential, HSE06's valence-band top lies 0.67 eV below r²SCAN's, and its conduction-band bottom 0.18 eV above r²SCAN's, whose gap is 1.08 eV with the supercell's settings. Unless it is said below, a deep level stays put while those edges move, so its depth changes by that edge's shift.", "The level (+1/−1) takes more than one electron at once (negative U), and there the charge 0 lies 0.30 eV higher with its electron self-trapped (and its self-interaction taken out).", "At a charge of +1, it has 2 Ga at 1.99 Å, where S had 2 Cu at 2.29 Å and 2 Ga at 2.31 Å (of which 2 Cu are now 3.40 Å away), and lies 0.8 Å off the site. At a charge of −1, it has 1 Ga at 2.01 Å and 2 Cu at 2.23 Å, where S had 2 Cu at 2.29 Å and 2 Ga at 2.31 Å (of which 1 Ga is now 2.91 Å away), and lies 0.9 Å off the site.", "These energies put the crystal 5 meV per atom above its competing phases of other formulas, which is within the functional's error, so it is taken as level with them, which narrows the chemical potentials' range or fixes them.", "The following capture's numbers are only for information, and aren't settled, since one of its two states is never stable. At a charge of 0 the defect can capture a hole from the valence-band top, which frees 1.57 eV. The atoms then move, by 5.2 amu^½ Å in mass-weighted distance, and give 0.62 eV to phonons, so the emission peaks at 0.95 eV. Of that relaxation, 0.04 eV is the correction for the cell's size, mostly for the ions' polarisation beyond it. The motion and its forces are only those within the cell. By the forces that set off that motion, the phonons' mean energy is 21 meV, and so the Huang–Rhys factor is 29. That makes the band 0.27 eV wide at half its height in the cold, and 0.43 eV at 300 K. The two states' parabolas cross 0.37 eV up, which is the classical barrier to capture without light. Any error in HSE06's gap passes into these energies. This capture is at the level (+1/0), 1.57 eV above the valence-band top and 0.36 eV below the conduction-band bottom. That isn't among the levels above, since the state at a charge of 0 misses being stable by 0.30 eV where it comes nearest. In that state the electron traps itself. 31% of its orbital is on one Ga, with 12% on one Se and 7% on one S nearby. The Ga's bond to F, of 1.98 Å, lengthens by 0.24 Å, its 2 bonds to S, of 2.27 Å, lengthen by 0.13 Å, and its bond to Se, of 2.40 Å, lengthens by 0.10 Å. The Ga moves 0.28 Å relative to those neighbours.", "With the Fermi level at the valence-band top, the formation energy is 2.18 eV at a charge of 0. By these runs that charge is never stable.", "The size correction reaches 2.0 eV, so the energy at a charge of −3 is less sure. Only the nearest neighbours are listed, so longer bonds may be left out."]}, "run_times": {"this_property": ["Our DFT code, r²SCAN single point (8 atoms, 60 k-points): 6 s on 4 vCPUs (AMD EPYC).", "Our DFT code, HSE06 single point (8 atoms, 5×5×5 k-mesh): 72 s on 16 vCPUs (AMD EPYC).", "Our DFT code, r²SCAN single point with band energies (8 atoms, 128 k-points, bands at 4 k-points): 9 s on 4 vCPUs (AMD EPYC).", "Our DFT code, r²SCAN DFPT Γ-point phonons, permittivity and Born charges with their ground state (8 atoms, 128 k-points, 432-point k-mesh for the density and further k-points of its own for the field's response): 2.0 min on 16 vCPUs (AMD EPYC).", "pydefect, finite-size charge corrections, 24 runs: 2 to 3 s each on 4 vCPUs (AMD EPYC), summing to 50 s.", "Its runs, timed or not, include those on the perfect crystal, and any on an element, but not those behind its hull of competing phases."]}}